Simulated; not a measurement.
{"formula": "TlBa2(OH)7", "space_group": "C2/c", "property": "spin–orbit splittings at the band edges", "method": {"name": "r²SCAN with spin–orbit coupling", "program": "dft", "known_error": "In our tests on 11 semiconductors with no atom heavier than tellurium, r²SCAN's split-off energies were typically 5% under the measured ones (in Carrier and Wei, arXiv:cond-mat/0403409), while its gaps are usually too narrow, and its spin splittings have had only one test against measurement (Sakano et al., arXiv:1205.3005)."}, "notes": ["The bands, and so the gap, were made self-consistent with spin–orbit coupling, with no atom moved.", "The crystal has an inversion, which with time reversal keeps every level twofold, so no band's spins are split.", "Coordinates of k are in the reciprocal axes of the conventional cell.", "The remaining notes are on the crystal's structure and ground state.", "The gap in r²SCAN is typically 20 to 30% too narrow, by our tests."], "structure": {"cell": {"a": 11.915, "b": 6.512, "c": 10.591, "beta": 98.65}, "sites": [["Tl", "4c", 0.25, 0.25, 0], ["Ba", "8f", 0.1197, 0.1885, 0.6327], ["O", "4e", 0, 0.5099, 0.25], ["O", "8f", 0.0972, 0.051, 0.8986], ["O", "8f", 0.1678, 0.4539, 0.4575], ["O", "8f", 0.1894, 0.2081, 0.196], ["H", "4e", 0, 0.362, 0.25], ["H", "8f", 0.1073, 0.4834, 0.3855], ["H", "8f", 0.1322, 0.0603, 0.3577], ["H", "8f", 0.1385, 0.3222, 0.2023]], "relaxed_in": "r²SCAN", "starting_structure": "a calculated one from the Materials Project"}, "values": {"r²SCAN_gap_without_the_coupling_eV": 3.09, "r²SCAN_gap_with_the_coupling_eV": 3.08, "valence_top_at": "zone-boundary point k = (1, 0, 0)", "conduction_bottom_at": "Γ", "valence_spin_splitting_meV": 0, "valence_spin_splitting_coefficient_α_eV_Å": 0, "conduction_spin_splitting_meV": 0, "conduction_spin_splitting_coefficient_α_eV_Å": 0}, "ground_state": {"method": "r²SCAN", "program": "dft", "energy_above_hull_meV_per_atom": 0, "magnetic_order": "none"}, "notes_on_the_results": {"notes": ["Without the coupling, neither edge is a threefold level that lies clear of the other bands, so no split-off energy is given."]}, "run_times": {"this_property": ["r²SCAN+SOC single point with band energies (34 atoms, 24 k-points, with a search for the band edges over many further k-points): 27 s on 16 vCPUs (AMD EPYC)."]}}